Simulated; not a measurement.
{"formula": "Sc6SiBi2", "space_group": "P-62m", "property": "optical response and colour of a metal", "method": {"name": "r²SCAN", "program": "dft", "known_error": "In our tests on 21 metals, its reflectance near 633 nm missed the measured one by 4 percentage points in the median, but by 19 to 28 in copper, TiN and AuAl₂, and in an earlier test by 38 in VN."}, "notes": ["The spectrum is that of independent particles, without local fields or spin–orbit coupling. The free electrons' damping isn't calculated, but taken as 0.1 eV. The transitions between bands are smeared by 0.1 eV, and their lifetimes, which would smooth peaks and dips, are left out.", "A reflectance is a flat surface's at normal incidence, and the colour is that of its mirror reflection in daylight. They and ε are means over polarisations. The film is free-standing and has that mean ε, and the sunlight is AM1.5G. The sphere is far smaller than the wavelength, and a value for a range is a mean over photon energy. The dip is the lowest clear local minimum from 390 to 750 nm, and its place is only rough.", "These are the figures of the magnetic order that is given, and can change much with that order. The plasma energy and colour can be far off if the moments are false.", "The lowest plasmon is taken as the first energy at which ε₁ rises through zero with an ε₂ under 2, or under 5 if that zero is sharp. The strongest peak of energy loss can lie far higher. Over 8 eV ε₁ often grazes zero, so the plasmon can be many eV wide, and another zero could have counted. Its energy hasn't been tested against measurement.", "The remaining notes are on the crystal's structure and ground state.", "r²SCAN can give a metal moments that are too large, or that the real one lacks, and can choose the wrong order."], "caution": "The crystal's structure or ground state is in some doubt; see the notes after the results.", "values": {"unscreened_plasma_energy_of_free_electrons_eV": 1.57, "polarisation_of_plasmon_and_onset": "none, as they are those of the mean ε", "lowest_plasmon_eV": 15.01, "interband_onset_eV": null, "reflectance_percent": {"450 nm": 41, "550 nm": 39, "633 nm": 45, "650 nm": 47}, "permittivity_at_633_nm": {"ε1": 3.2, "ε2": 14}, "dip_in_reflectance": {"wavelength_nm": 530, "reflectance_percent": 38}, "interband_ε2": {"0.5 eV": 35, "0.75 eV": 24, "1 eV": 19, "1.25 eV": 16, "1.5 eV": 17, "2 eV": 14, "3 eV": 12, "5 eV": 12}, "colour_CIELAB": {"L*": 70, "a*": 5, "b*": -2, "C*": 5}, "sunlight_absorbed_by_an_opaque_piece_percent": 55, "daylight_through_a_10_nm_film_percent": 35, "width_of_hyperbolic_range_eV": 0.0, "absorption_of_a_small_sphere_in_water_um2_per_um3": {"400 to 700 nm": 14, "700 to 1350 nm": 5.3}, "mean_interband_ε2_from_800_to_2500_nm": 21}, "structure": {"cell": {"a": 7.647, "c": 4.107}, "sites": [["Sc", "3f", 0.3886, 0, 0], ["Sc", "3g", 0.7637, 0, 0.5], ["Si", "1a", 0, 0, 0], ["Bi", "2d", "1/3", "2/3", 0.5]], "relaxed_in": "r²SCAN", "starting_structure": "a calculated one from the Alexandria database"}, "ground_state": {"method": "r²SCAN", "program": "dft", "energy_above_hull_meV_per_atom": 1, "magnetic_order": "ferromagnetic", "kind_of_order_is_decided_in_this_method": false}, "notes_on_the_results": {"notes": ["The free electrons' plasma energy is 1.57 eV (1.5 across c and 1.6 along c). The mean ε₁ first rises through zero at 0.19 eV, but with an ε₂ of 63 that is too damped to count as a plasmon. The lowest zero that is sharp, or has little loss, is the plasmon at 15.01 eV.", "Up to 8 eV, the mean ε₂ of the transitions between bands has a local peak of 12 at 4.9 eV. It is already over 1 at 0.3 eV, the lowest energy that is looked at, so no onset is given. A clear window, in which it stays under 1 just above the plasmon, is looked for only where the plasmon lies under 5 eV.", "At 633 nm, depending on the polarisation, it reflects 47% across c and 41% along c, a contrast of 6 points.", "Between 0.5 and 5 eV, a small sphere of it in water absorbs with its most prominent peak at 4.19 eV, where its cross-section for each volume is 40 μm² per μm³ and ε is 0.61 + 8.5i for the polarisation that absorbs most. The sphere's plasmon needs ε₁ near −3.5 and a small ε₂.", "From 4.04 eV to 4.12 eV, ε₁ is negative for one polarisation and positive for another. But to count as hyperbolic it has to be larger in size than ε₂ in both, and no such range is 0.05 eV wide. Within that stretch it comes nearest at 4.08 eV, where ε is −0.16 + 10i across c and 2.3 + 9.1i along c.", "The remaining notes are on the crystal's structure and ground state.", "The magnetic order is undecided, since the lowest states are too close to rank with confidence."]}, "run_times": {"this_property": ["r²SCAN single point with independent-particle optics (9 atoms, 576 k-points, 142 bands, k·p interpolation between the k-points, spin-polarised): 3.4 min on 4 vCPUs (AMD EPYC)."]}}